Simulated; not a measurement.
{"series": "Core levels after adsorption of the compounds MCp2 on bare Rh(111)", "what_changes": "the central atom M", "about": "These values are gathered from the members' own records, and the series may have further members that aren't given here. A pair of members is compared in the methods that have both. The methods disagree on it if two put it in opposite orders, each by more than any stated margin, and it's otherwise too close to tell if one is within that margin. Signs are counted likewise. A percentage is null where the mean size is within the margin. Agreement between methods doesn't show that they're right.", "quantities": [{"quantity": "shift of the named atom's line from the free molecule's, in eV", "methods_and_checks": ["Plane-wave PAW DFT in VASP 6.6.1, as the difference of total energies with and without a core hole, corrected on a surface for the hole's periodic images. Each functional takes the same structure, which r²SCAN+rVV10 in our DFT code relaxed, mostly from a learned potential's proposal. Each element's binding energies are tied to one measured line, so the functionals' agreement on their size shows little, and it's their changes between members that test them. The runs have a frozen core, and on our test molecules r²SCAN's 2p shifts of Al, Si, P and S were on average 6 to 7% larger than all-electron PySCF's, by up to 0.6 eV, and some metals' were off by as large a share or more. A small shift whose initial- and final-state parts nearly cancel can be off by a larger one. A member with unlike atoms of an element gives the sort that its note names. Unless the quantity names an element, that atom can be of another element from one member to the next, as the one that binds comes first. Outside metals each face has its own zero, its vacuum level, so a change of binding energy between faces includes that of their potentials, and spectra wouldn't show it as it stands. Members can differ in their site and coverage, and their own records have the known errors."], "members": [{"member": "MgCp2", "note": "2p3/2 of Mg in MgCp2, bonded to 6 C, and to 3 Rh of the surface; counted from free MgCp2's Mg bonded to 10 C; its own record has a doubt; its sort is unchecked against measurements", "r²SCAN": -1.57, "RPBE": -1.64, "PBEsol": -1.44}, {"member": "RuCp2", "note": "3d5/2 of Ru in RuCp2, bonded to 6 C, and to 4 Rh of the surface; counted from free RuCp2's Ru bonded to 10 C; its own record has a doubt; its sort is unchecked against measurements", "r²SCAN": -0.88, "RPBE": -0.94, "PBEsol": -0.68}], "agreement": {"margin": 0.1, "all methods": {"on_each_member's_sign": {"agree": 2, "disagree": 0}, "on_each_pair's_order": {"agree": 1, "disagree": 0}}, "RPBE against r²SCAN": {"on_each_member's_sign": {"agree": 2, "disagree": 0}, "on_each_pair's_order": {"agree": 1, "disagree": 0}, "mean_difference": -0.065, "mean_absolute_difference_as_percent_of_the_mean_size": 5.3, "mean_absolute_difference_in_changes_between_members_as_percent_of_their_mean_size": 1.4}, "PBEsol against r²SCAN": {"on_each_member's_sign": {"agree": 2, "disagree": 0}, "on_each_pair's_order": {"agree": 1, "disagree": 0}, "mean_difference": 0.165, "mean_absolute_difference_as_percent_of_the_mean_size": 13.5, "mean_absolute_difference_in_changes_between_members_as_percent_of_their_mean_size": 10.1}}}, {"quantity": "C 1s binding energy from the Fermi level, in eV", "methods_and_checks": ["Plane-wave PAW DFT in VASP 6.6.1, as the difference of total energies with and without a core hole, corrected on a surface for the hole's periodic images. Each functional takes the same structure, which r²SCAN+rVV10 in our DFT code relaxed, mostly from a learned potential's proposal. Each element's binding energies are tied to one measured line, so the functionals' agreement on their size shows little, and it's their changes between members that test them. The runs have a frozen core, and on our test molecules r²SCAN's 2p shifts of Al, Si, P and S were on average 6 to 7% larger than all-electron PySCF's, by up to 0.6 eV, and some metals' were off by as large a share or more. A small shift whose initial- and final-state parts nearly cancel can be off by a larger one. A member with unlike atoms of an element gives the sort that its note names. Unless the quantity names an element, that atom can be of another element from one member to the next, as the one that binds comes first. Outside metals each face has its own zero, its vacuum level, so a change of binding energy between faces includes that of their potentials, and spectra wouldn't show it as it stands. Members can differ in their site and coverage, and their own records have the known errors."], "members": [{"member": "MgCp2", "note": "1s of C in MgCp2, bonded to H and 2 C, and to 3 Rh of the surface; its own record has a doubt; its sort is unchecked against measurements", "r²SCAN": 284.45, "RPBE": 284.47, "PBEsol": 284.57}, {"member": "CoCp2", "note": "1s of C in CoCp2, bonded to H and 2 C, and to Rh of the surface; its own record has a doubt; its sort is unchecked against measurements", "r²SCAN": 284.22, "RPBE": 284.23, "PBEsol": 284.31}, {"member": "RuCp2", "note": "1s of C in RuCp2, bonded to H and 2 C, and to Rh of the surface; its own record has a doubt; its sort is unchecked against measurements", "r²SCAN": 283.68, "RPBE": 283.74, "PBEsol": 283.83}], "agreement": {"margin": 0.1, "all methods": {"on_each_member's_sign": {"agree": 3, "disagree": 0}, "on_each_pair's_order": {"agree": 3, "disagree": 0}}, "RPBE against r²SCAN": {"on_each_member's_sign": {"agree": 3, "disagree": 0}, "on_each_pair's_order": {"agree": 3, "disagree": 0}, "mean_difference": 0.03, "mean_absolute_difference_as_percent_of_the_mean_size": 0.0, "mean_absolute_difference_in_changes_between_members_as_percent_of_their_mean_size": 6.5}, "PBEsol against r²SCAN": {"on_each_member's_sign": {"agree": 3, "disagree": 0}, "on_each_pair's_order": {"agree": 3, "disagree": 0}, "mean_difference": 0.12, "mean_absolute_difference_as_percent_of_the_mean_size": 0.0, "mean_absolute_difference_in_changes_between_members_as_percent_of_their_mean_size": 7.8}}}, {"quantity": "shift from the substrate's own line, of a surface atom that the species has changed, in eV", "methods_and_checks": ["Plane-wave PAW DFT in VASP 6.6.1, as the difference of total energies with and without a core hole, corrected on a surface for the hole's periodic images. Each functional takes the same structure, which r²SCAN+rVV10 in our DFT code relaxed, mostly from a learned potential's proposal. Each element's binding energies are tied to one measured line, so the functionals' agreement on their size shows little, and it's their changes between members that test them. The runs have a frozen core, and on our test molecules r²SCAN's 2p shifts of Al, Si, P and S were on average 6 to 7% larger than all-electron PySCF's, by up to 0.6 eV, and some metals' were off by as large a share or more. A small shift whose initial- and final-state parts nearly cancel can be off by a larger one. A member with unlike atoms of an element gives the sort that its note names. Unless the quantity names an element, that atom can be of another element from one member to the next, as the one that binds comes first. Outside metals each face has its own zero, its vacuum level, so a change of binding energy between faces includes that of their potentials, and spectra wouldn't show it as it stands. Members can differ in their site and coverage, and their own records have the known errors."], "members": [{"member": "MgCp2", "note": "3d5/2 of surface Rh bonded to 9 Rh, and to 2 C of the species; its own record has a doubt; its sort is unchecked against measurements", "r²SCAN": -0.25, "RPBE": -0.26, "PBEsol": -0.27}, {"member": "CoCp2", "note": "3d5/2 of surface Rh bonded to 9 Rh, and to C of the species; its own record has a doubt; its sort is unchecked against measurements", "r²SCAN": -0.19, "RPBE": -0.2, "PBEsol": -0.22}, {"member": "RuCp2", "note": "3d5/2 of surface Rh bonded to 9 Rh, and to C of the species; its own record has a doubt; its sort is unchecked against measurements", "r²SCAN": -0.18, "RPBE": -0.19, "PBEsol": -0.2}], "agreement": {"margin": 0.1, "all methods": {"on_each_member's_sign": {"agree": 3, "disagree": 0}, "on_each_pair's_order": {"agree": 0, "disagree": 0, "too_close_to_tell": 3}}, "RPBE against r²SCAN": {"on_each_member's_sign": {"agree": 3, "disagree": 0}, "on_each_pair's_order": {"agree": 0, "disagree": 0, "too_close_to_tell": 3}, "mean_difference": -0.01, "mean_absolute_difference_as_percent_of_the_mean_size": 4.8, "mean_absolute_difference_in_changes_between_members_as_percent_of_their_mean_size": null}, "PBEsol against r²SCAN": {"on_each_member's_sign": {"agree": 3, "disagree": 0}, "on_each_pair's_order": {"agree": 0, "disagree": 0, "too_close_to_tell": 3}, "mean_difference": -0.0233, "mean_absolute_difference_as_percent_of_the_mean_size": 11.3, "mean_absolute_difference_in_changes_between_members_as_percent_of_their_mean_size": null}}}]}